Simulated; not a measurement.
{"formula": "PuOCl4", "space_group": "I4/m", "property": "relaxed structure and formation energy", "method": {"name": "r²SCAN+rVV10", "program": "dft", "known_error": "On compounds of Pa to Cm in our tests, with or without rVV10, it missed over 50 measured formation enthalpies by 0.07 to 0.08 eV per atom and 147 volumes by 2.2% on average."}, "notes": ["A learned potential took the relaxation's first steps, and DFT finished it. No distortion of lower symmetry was looked for, except any that an order of spins or orbitals brings, so the crystal may be unstable against one.", "The hull is built from a list of measured and predicted phases of these elements, in the same method. Most of those were relaxed by a learned potential and then loosely by DFT, which in a few left the potential's cell as it was.", "In our tests the cohesive energies of Th to Cm missed by up to 1 eV per atom.", "The density takes Pu's mass number as 244.", "The formation energy is relative to distorted δ-Pu (not its usual form, antiferromagnetic in r²SCAN+rVV10, unlike the real metal), O₂ molecules and Cl₂ molecules.", "Our list of phases has no other structure of this formula, so none was compared.", "A partly filled 5f shell has several states in r²SCAN, and a calculation can end in one that is up to 0.1 eV per atom above the lowest, with another gap and another ranking of the magnetic orders.", "The moments on plutonium are the spins alone, without the orbital moment, which opposes the spin and is usually as large or larger. The real moments on plutonium, and their order, may be quite different, or they may vanish.", "Plutonium has no stable isotope, so this crystal is radioactive.", "Its gap is called direct or indirect in the zone of the magnetic cell, which is twice as large as the crystal's primitive cell and folds its bands. r²SCAN puts the filled 5f levels of plutonium too high and the empty ones too low, so the real gap may be much wider than r²SCAN's, as it was by 1.5 to 2 eV in our tests of three dioxides.", "r²SCAN+rVV10 can choose the wrong magnetic order, or give one to a crystal that really has none."], "caution": "Some of these results are doubtful; see the notes after them.", "values": {"formation_energy_eV_per_atom": -1.681, "energy_above_hull_meV_per_atom": 191, "cohesive_energy_eV_per_atom": 3.65, "band_gap_eV": 0.62, "gap_is_direct": false, "least_direct_gap_eV": 0.67, "density_g_per_cm3": 4.36, "volume_Å3_per_atom": 25.52, "magnetic_order": "antiferromagnetic", "kind_of_order_is_decided_in_this_method": true, "net_moment_μB_per_formula_unit": 0.0, "dimensions_of_bonding": 1, "is_polar": false, "nearest_neighbours_Å": {"Pu–O": 2.02, "Pu–Cl": 2.46}, "neighbours": {"Pu": "2 O at 2.02 Å (180° apart) and 4 Cl at 2.46 Å [PuO₂Cl₄ octahedron]", "O": "2 Pu at 2.02 Å (180° apart)", "Cl": "1 Pu at 2.46 Å"}, "lowest_mixture_of_other_formulas": [{"formula": "PuCl4", "space_group": "C2/c", "share_of_atoms": 0.417, "formation_energy_eV_per_atom": -2.151, "structure_is_by_analogy": true}, {"formula": "Cl2", "space_group": "Cmce", "share_of_atoms": 0.333, "formation_energy_eV_per_atom": -0.207, "structure_is_from": "the Materials Project"}, {"formula": "PuO2", "space_group": "Fm-3m", "share_of_atoms": 0.25, "formation_energy_eV_per_atom": -3.627, "structure_is_from": "the Materials Project"}], "energy_above_that_mixture_meV_per_atom": 191}, "structure": {"cell": {"a": 8.71, "c": 4.036}, "sites": [["Pu", "2a", 0, 0, 0], ["O", "2b", 0, 0, 0.5], ["Cl", "8h", 0.0731, 0.2729, 0]], "relaxed_in": "r²SCAN+rVV10", "before_relaxation": {"source": "a calculated one from the Alexandria database", "space_group": "I4/m", "cell": {"a": 9.733, "c": 4.068}, "sites": [["Pu", "2a", 0, 0, 0], ["O", "2b", 0, 0, 0.5], ["Cl", "8h", 0.0547, 0.248, 0]]}}, "notes_on_the_results": {"notes": ["Through its 2 O and 4 Cl, Pu shares corners with 2 Pu (Pu–O–Pu 180°).", "The strongest bonds, judged by their lengths, form chains, and the shortest contact between those is Cl–Cl at 3.57 Å.", "In its magnetic order, a distortion strains the crystal by up to 0.6% and shifts atoms by up to 0.02 Å, which is averaged out in the structure that is given.", "Its bands and formation energy have no values with spin–orbit coupling, since the further runs for that didn't find the crystal's gap again, even without the coupling. In r²SCAN+rVV10 their gaps are 0.42 eV with it and 0.47 eV without it, on their own k-mesh."]}, "run_times": {"relaxation_and_ground_state": ["The learned potential PET-OMat, first guess at the structure, which DFT may not use (6 atoms): 9 s on 4 vCPUs (Intel Xeon).", "r²SCAN+rVV10 single point, 6 runs (6 atoms): from 21 s (180 k-points, spin-polarised, light settings) to 36 s (48 k-points, spin-polarised) on 4 vCPUs (Intel Xeon), summing to 2.5 min.", "r²SCAN+rVV10 single point, 16 runs (spin-polarised): from 11 s (12 atoms, 90 k-points, light settings) to 2.0 min (12 atoms, 80 k-points, light settings) on 16 vCPUs (Intel Xeon), summing to 14 min.", "r²SCAN+rVV10 relaxation, 5 runs (spin-polarised): from 78 s (6 atoms, 320 k-points, 4 steps) to 5.3 min (6 atoms, 648 k-points, 4 steps) on 16 vCPUs (Intel Xeon), summing to 15 min.", "r²SCAN+rVV10 single point with band energies, 4 runs (12 atoms, spin-polarised): from 50 s (45 k-points, bands at 14 k-points) to 4.4 min (324 k-points, bands at 248 k-points) on 16 vCPUs (Intel Xeon), summing to 11 min.", "r²SCAN+rVV10+SOC single point with band energies, 2 runs (12 atoms, 45 k-points): 7.4 min (bands at 14 k-points) and 19 min (with a search for the band edges over many further k-points) on 16 vCPUs (Intel Xeon).", "Together these used 18 vCPU-hours."]}}